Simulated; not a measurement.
{"formula": "Cs2HfF6", "space_group": "P-3m1", "property": "spin–orbit splittings at the band edges", "method": {"name": "r²SCAN with spin–orbit coupling", "program": "dft", "known_error": "In our tests on 11 semiconductors with no atom heavier than tellurium, r²SCAN's split-off energies were typically 5% under the measured ones (in Carrier and Wei, arXiv:cond-mat/0403409), while its gaps are usually too narrow, and its spin splittings have had only one test against measurement (Sakano et al., arXiv:1205.3005)."}, "notes": ["The bands, and so the gap, were made self-consistent with spin–orbit coupling, with no atom moved.", "The crystal has an inversion, which with time reversal keeps every level twofold, so no band's spins are split.", "Coordinates of k are in the reciprocal axes of the conventional cell.", "The remaining notes are on the crystal's structure and ground state.", "The gap of a halide in r²SCAN is typically 25 to 35% too narrow, by our tests."], "caution": "The crystal's structure or ground state is in some doubt; see the notes after the results.", "structure": {"cell": {"a": 6.382, "c": 4.982}, "sites": [["Cs", "2d", "1/3", "2/3", 0.3033], ["Hf", "1a", 0, 0, 0], ["F", "6i", 0.1514, 0.8486, 0.7778]], "relaxed_in": "r²SCAN", "starting_structure": "a measured one from the Crystallography Open Database"}, "values": {"r²SCAN_gap_without_the_coupling_eV": 8.27, "r²SCAN_gap_with_the_coupling_eV": 8.21, "valence_top_at": "near k = (0.08, 0, 0)", "conduction_bottom_at": "Γ", "valence_spin_splitting_meV": 0, "valence_spin_splitting_coefficient_α_eV_Å": 0, "conduction_spin_splitting_meV": 0, "conduction_spin_splitting_coefficient_α_eV_Å": 0}, "ground_state": {"method": "r²SCAN", "program": "dft", "energy_above_hull_meV_per_atom": 0, "magnetic_order": "none"}, "notes_on_the_results": {"notes": ["Without the coupling, neither edge is a threefold level that lies clear of the other bands, so no split-off energy is given.", "The remaining notes are on the crystal's structure and ground state.", "Learned potentials relaxed some other structures of this formula and put them higher, and DFT didn't calculate them, so one may still be lower."]}, "run_times": {"this_property": ["r²SCAN+SOC single point with band energies (9 atoms, 60 k-points, with a search for the band edges over many further k-points): 8 s on 16 vCPUs (AMD EPYC)."]}}